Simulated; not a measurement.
{"formula": "Sc3MoO6", "space_group": "R-3", "property": "surface energy and band edges", "of": {"face": "(1 0 -1 1)", "termination": "half a plane of Mo, with O at 0.17 Å beneath it as cut"}, "method": {"name": "r²SCAN+U (U = 2.7 eV on Mo) on a slab, with HSE06 for the band edges that are marked so", "program": "our DFT code", "known_error": "Magnets with a gap are untested, and on ten faces of other crystals ionisation energies were on average 0.8 eV too low in r²SCAN and 0.4 eV off in HSE06, and up to 1.7 and 1.1 too low. No slab in those tests had a U."}, "notes": ["The slab was started in the crystal's magnetic order, and no other was tried at the face.", "The band edges are the crystal's own, and leave out the face's states in the gap.", "The moments are sizes, for each element's outermost atoms, however deep those lie. Each is within a sphere whose radius is about 0.4 of its atom's shortest bond, so a change in that bond at the face changes the value by that alone.", "The cut leaves half of one plane on each side, and a face that ends in a whole plane can have very different values.", "The cut breaks 15.5 Sc–O (2.05 to 2.13 Å) and 7.7 Mo–O (2.10 Å) bonds per nm², for the two new faces together.", "With a U, the d or f electrons at a face may have several states, and no other was sought.", "The slab is bare and stoichiometric. A learned potential (PET-OMat) chose its cut and starting positions, from which r²SCAN+U relaxed it, with its middle held. A reconstruction may have been missed.", "The remaining notes are on the crystal's structure and ground state.", "In r²SCAN+U, our DFT code puts Mo₂O₃, of which our lists have no measured sample, 0.2 eV per Mo below a mixture of Mo and MoO₂, with the metal at its fitted energy. VASP, whose U acts on other orbitals, puts it 0.1 eV above. So the energy of a reaction in which trivalent Mo changes its valence is unsure by a few tenths of an eV per Mo, which can bear on the energy above the hull.", "The gap in r²SCAN+U may be too narrow, but a U on Mo or W can also open a gap in a crystal that is really a metal.", "r²SCAN+U can choose the wrong magnetic order, or give one to a crystal that really has none."], "caution": "Some of these results are doubtful; see the notes after them.", "structure": {"cell": {"a": 8.915, "c": 10.51}, "sites": [["Sc", "18f", 0.0404, 0.2658, 0.2083], ["Mo", "3a", 0, 0, 0], ["Mo", "3b", 0, 0, 0.5], ["O", "18f", 0.0213, 0.218, 0.4005], ["O", "18f", 0.0273, 0.1875, 0.8674]], "relaxed_in": "r²SCAN+U (U = 2.7 eV on Mo)", "starting_structure": "a calculated one from the Alexandria database", "slab": {"atoms": 120, "thickness_A": 18.7, "surface_cell": {"a": 8.69, "b": 8.91, "gamma": 90.0}}}, "values": {"surface_energy_J_per_m2": 2.04, "ionisation_energy_eV": 5.01, "electron_affinity_eV": 1.97, "ionisation_energy_hse06_eV": 4.7, "electron_affinity_hse06_eV": 1.58, "gap_at_face_eV": 2.33, "empty_surface_states_below_conduction_bottom_eV": 0.7, "tensile_surface_stress_averaged_over_directions_N_per_m": -0.3, "outer_atoms_move_out_from_slab_middle_A": {"Mo": 0.07}, "moment_within_spheres_of_topmost_atoms_μB": {"Mo": 0.39}, "their_moment_within_spheres_in_the_crystal_μB": {"Mo": 1.66}}, "ground_state": {"method": "r²SCAN+U", "program": "our DFT code", "energy_above_hull_meV_per_atom": 18, "magnetic_order": "antiferromagnetic"}, "notes_on_the_results": {"notes": ["Relaxing forms new Sc–O bonds of 2.05 Å in place of severed ones.", "It moves O atoms by up to 1.6 Å, so the values are of a face that has rearranged, and may no longer end as it was cut.", "A thinner slab gives 2.04 J/m² at the end of its relaxation, but 2.09 in its final run, which may be in another state of its spins or orbitals.", "Another cut of this face, which the learned potential puts about as low or lower, wasn't calculated to the end or failed a check."]}, "run_times": {"this_property": ["The learned potential PET-OMat, first guess at the structure, which DFT may not use (40 atoms): 12 s on 4 vCPUs (AMD EPYC).", "The learned potential PET-OMat, screening and relaxations of candidate slabs, 5 runs: from 11 s (at most 96 atoms) to 11 min (at most 200 atoms, 9 faces) on 16 vCPUs, summing to 17 min.", "Our DFT code, r²SCAN+U relaxation in a fixed cell, 4 runs (4 k-points, spin-polarised, cell with vacuum): from 2.8 min (80 atoms, 7 steps) to 7.6 min (160 atoms, 6 steps) on 16 vCPUs (AMD EPYC), summing to 23 min.", "Our DFT code, r²SCAN+U relaxation in a fixed cell, 2 runs (spin-polarised, cell with vacuum): 6.9 min (240 atoms, 4 k-points, 5 steps) and 10 min (200 atoms, 6 k-points, 7 steps) on 32 vCPUs (AMD EPYC).", "Our DFT code, r²SCAN+U single point, 3 runs (spin-polarised): from 6 s (40 atoms, 96 k-points) to 14 s (120 atoms, 9 k-points, cell with vacuum) on one H100 GPU, summing to 28 s.", "Our DFT code, r²SCAN+U single point, 12 runs (spin-polarised): from 48 s (40 atoms, 36 k-points) to 20 min (200 atoms, 6 k-points, cell with vacuum) on 16 vCPUs, summing to 62 min.", "Our DFT code, r²SCAN+U single point, 7 runs (spin-polarised): from 6.4 min (40 atoms, 525 k-points) to 79 min (200 atoms, 35 k-points, cell with vacuum) on 32 vCPUs, summing to 3.0 h.", "Our DFT code, r²SCAN+U single point with band energies, 2 runs (spin-polarised, cell with vacuum): 14 min (240 atoms, 4 k-points, bands at 14 k-points) and 19 min (200 atoms, 12 k-points, bands at 17 k-points) on 32 vCPUs (AMD EPYC).", "Our DFT code, r²SCAN+U single point with band energies (40 atoms, 16 k-points, bands at 1 k-point, spin-polarised): 21 s on 4 vCPUs (AMD EPYC 9R45).", "Our DFT code, r²SCAN+U single point with band energies (120 atoms, 9 k-points, bands at 20 k-points, spin-polarised, cell with vacuum): 12 min on 16 vCPUs (AMD EPYC).", "Our DFT code, HSE06 single point with band energies (40 atoms, 16 k-points, bands at 1 k-point, spin-polarised): 79 s on 32 vCPUs (AMD EPYC).", "Our DFT code, PBEsol+U single point (40 atoms, 9 k-points, spin-polarised): 14 s on 4 vCPUs (AMD EPYC 9R45).", "Our DFT code, HSE06 single point (40 atoms, 16 k-points, spin-polarised): 2.6 min on 16 vCPUs (AMD EPYC).", "Our DFT code, HSE06 single point, 3 runs (spin-polarised, cell with vacuum): from 67 min (160 atoms, 1 k-point) to 2.7 h (120 atoms, 4 k-points) on 32 vCPUs, summing to 5.6 h.", "Together these used 333 vCPU-hours and 28 s of an H100.", "These runs were for 6 cuts of its faces together."]}}